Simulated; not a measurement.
{"formula": "La5PdGa2", "space_group": "Pbam", "property": "Bader charges", "method": {"name": "r²SCAN, with Bader's analysis of the density", "program": "our DFT code", "known_error": "In our tests on over 100 crystals, our DFT code's and VASP's mean charges of an element differed by 0.01 e in the median, and by about 0.3 e at most, in perchlorates, where our DFT code's match a calculation with all the electrons."}, "notes": ["Sites are numbered by element in the order of the structure's list, and are given only where an element's atoms differ by 0.05 e or more.", "A Bader charge is not an oxidation state: in a salt it's usually smaller, and in an alloy it also counts how the atoms share the space.", "Our own script averages the atoms' charges, and gives any maximum of the density on a bond between two like atoms of a non-metal or metalloid to those atoms.", "Electrons between the atoms, as in an electride, count as an atom's unless the density has a maximum there."], "structure": {"cell": {"a": 7.748, "b": 12.718, "c": 4.862}, "sites": [["La", "2a", 0, 0, 0], ["La", "4g", 0.1461, 0.2892, 0], ["La", "4h", 0.1855, 0.5834, 0.5], ["Pd", "2c", 0, 0.5, 0], ["Ga", "4h", 0.0786, 0.8354, 0.5]], "relaxed_in": "r²SCAN", "starting_structure": "a calculated one from the Alexandria database"}, "values": {"mean_charges_e": {"La": 1.08, "Pd": -1.89, "Ga": -1.74}, "charges_of_unlike_sites_e": {"La1": 0.94, "La2": 1.14, "La3": 1.08}, "mean_basin_volumes_Å3": {"La": 27.2, "Pd": 33.2, "Ga": 35.1}}, "ground_state": {"method": "r²SCAN", "program": "our DFT code", "energy_above_hull_meV_per_atom": 44, "magnetic_order": "none"}, "run_times": {"this_property": ["Our DFT code, r²SCAN single point with Bader charges (16 atoms, 180 k-points): 21 s on 16 vCPUs (AMD EPYC)."]}}